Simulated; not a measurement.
{"formula": "Fe6GeSi", "space_group": "P4/mmm", "property": "surface energy and work function", "of": {"face": "(0 0 1)", "termination": "half a plane of FeGe, with 2 Fe at 1.38 Å beneath it as cut"}, "method": {"name": "r²SCAN on a slab", "program": "dft", "known_error": "In our r²SCAN tests on four faces of Fe and Ni, work functions were 0.25 to 1.0 eV too low, and Fe's mean surface energy matched measurement; other magnets' are untested."}, "notes": ["The slab was started in the crystal's magnetic order, and no other was tried at the face.", "The surface stress is rough: in our test on one face of a metal, it went from 0.8 to 1.9 N/m with the mesh and the thickness.", "The moments are sizes, for each element's outermost atoms, however deep those lie. Each is within a sphere whose radius is about 0.4 of its atom's shortest bond, so a change in that bond at the face changes the value by that alone.", "The cut leaves half of one plane on each side, and a face that ends in a whole plane can have very different values.", "The cut breaks 40.3 Fe–Ge (2.50 to 2.95 Å), 34.6 Fe–Fe (2.50 to 2.77 Å) and 5.8 Fe–Si (2.68 Å) bonds per nm², for the two new faces together.", "The slab is bare and stoichiometric. A learned potential (PET-OMat) chose its cut and starting positions, from which r²SCAN relaxed it. A reconstruction may have been missed, and no other thickness was tried.", "The remaining notes are on the crystal's structure and ground state.", "r²SCAN puts the magnetic metals Cr, Fe and Co too low in energy beside many of their compounds, so one that has been made can seem unstable, most of all where that element is among its competing phases.", "r²SCAN can give a metal moments that are too large, or that the real one lacks, and can choose the wrong order."], "caution": "The crystal's structure or ground state is in some doubt; see the notes after the results.", "values": {"surface_energy_J_per_m2": 2.17, "work_function_eV": 4.34, "tensile_surface_stress_averaged_over_directions_N_per_m": 4.2, "outer_atoms_move_out_from_slab_middle_A": {"Fe": -0.14, "Ge": -0.01}, "moment_within_spheres_of_topmost_atoms_μB": {"Fe": 2.99}, "their_moment_within_spheres_in_the_crystal_μB": {"Fe": 2.74}}, "structure": {"cell": {"a": 4.167, "c": 5.363}, "sites": [["Fe", "1a", 0, 0, 0], ["Fe", "1d", 0.5, 0.5, 0.5], ["Fe", "4i", 0, 0.5, 0.2419], ["Ge", "1b", 0, 0, 0.5], ["Si", "1c", 0.5, 0.5, 0]], "relaxed_in": "r²SCAN", "starting_structure": "a calculated one from the Open Quantum Materials Database", "slab": {"atoms": 32, "thickness_A": 10.7, "surface_cell": {"a": 5.89, "b": 5.89, "gamma": 90.0}}}, "ground_state": {"method": "r²SCAN", "program": "dft", "energy_above_hull_meV_per_atom": 40, "magnetic_order": "ferromagnetic"}, "notes_on_the_results": {"notes": ["Another cut of this face gives 2.04 J/m², as the mean of its two sides.", "The remaining notes are on the crystal's structure and ground state.", "Another structure of this formula, one built by analogy with a form of Ni₆GeSi, in space group P4/mmm too but with its atoms arranged differently, lies 32 meV per atom below the crystal."]}, "run_times": {"this_property": ["The learned potential PET-OMat, first guess at the structure, which DFT may not use (8 atoms): 8 s on 4 vCPUs (Intel Xeon).", "The learned potential PET-OMat, screening and relaxations of candidate slabs, 4 runs (at most 96 atoms): from 20 s (1 face) to 1.7 min (13 faces) on 16 vCPUs (Intel Xeon), summing to 3.2 min.", "r²SCAN relaxation in a fixed cell, 6 runs (spin-polarised, cell with vacuum): from 21 s (16 atoms, 81 k-points, 4 steps) to 6.6 min (64 atoms, 30 k-points, 8 steps) on 16 vCPUs, summing to 15 min.", "r²SCAN single point, 11 runs (spin-polarised): from 14 s (8 atoms, 13×13×13 k-mesh) to 3.6 min (64 atoms, 56 k-points, cell with vacuum) on 16 vCPUs, summing to 16 min.", "Together these used 9.1 vCPU-hours.", "These runs were for 6 cuts of its faces together."]}}